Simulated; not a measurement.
{"formula": "CeRhAs", "space_group": "Cmcm", "property": "relaxed structure and ground state", "method": {"name": "vdW-DF2", "program": "VASP 6.6.1", "in_general": "The crystal is relaxed with density functional theory in VASP, a plane-wave PAW code, using vdW-DF2, a nonlocal van der Waals functional, with spin. DFT starts from a learned potential's guess (PET-MAD or PET-OMat) where that lies near the starting structure, and from the starting structure too where the guess goes far. A few collinear magnetic orders are tried wherever a moment survives, and the relaxation keeps the starting symmetry unless such an order lowers it. All this is at 0 K, for perfectly ordered crystals, without zero-point energy, spin–orbit coupling or a Hubbard U. VASP gives the energies, forces and stresses, and our own optimiser moves the atoms and the cell, with the stress corrected for the finite cutoff.", "caveats": ["A partly filled f shell can have several states, which VASP didn't search, so this one may not be the lowest. We haven't tested this functional against measurements on such crystals."]}, "notes": ["Ce's 4f electrons are in the valence. Functionals often place such levels poorly, and we haven't tested vdW-DF2 on them.", "A partly filled f shell can have several states, which VASP didn't search, so this one may not be the lowest. We haven't tested this functional against measurements on such crystals."], "values": {"volume_Å3_per_atom": 22.75, "density_g_per_cm3": 7.74, "formation_energy_eV_per_atom": -1.085, "band_gap_eV": 0.0, "magnetic_order": "antiferromagnetic", "net_spin_moment_μB_per_formula_unit": 0.0, "largest_atomic_spin_moment_μB": 0.65}, "structure": {"cell": {"a": 4.285, "b": 7.91, "c": 8.054}, "sites": [["Ce", "4a", 0, 0, 0], ["Rh", "4c", 0, 0.3523, 0.25], ["As", "4c", 0, 0.6741, 0.25]], "relaxed_in": "vdW-DF2", "starting_structure": "a measured one from the Crystallography Open Database", "before_relaxation": {"space_group": "Pnma", "cell": {"a": 7.535, "b": 4.308, "c": 7.365}, "sites": [["Ce", "4c", 0.0018, 0.25, 0.2278], ["Rh", "4c", 0.2212, 0.25, 0.5758], ["As", "4c", 0.2639, 0.25, 0.9125]]}}, "measured": ["The calculation began from the structure of COD 1521878 (Journal of Alloys and Compounds 313, 5, 2000)."], "notes_on_the_results": {"notes": ["Relaxed CeRhAs: space group Cmcm, 6 atoms in the primitive cell, 22.75 Å³ per atom, 7.74 g/cm³", "The crystal began in space group Pnma with 12 atoms in the primitive cell, and ended within 0.03 Å of this higher symmetry.", "Neighbours: Ce has 6 Rh (4 at 3.16 and 2 at 3.44 Å) and 6 As (4 at 3.25 and 2 at 3.27 Å) [CeAs₆ octahedron, angles 83 to 97°]. Rh has 3 As (1 at 2.55 and 2 at 2.56 Å) and 6 Ce (4 at 3.16 and 2 at 3.44 Å) [RhAs₃ trigonal plane]. As has 3 Rh (1 at 2.55 and 2 at 2.56 Å) and 6 Ce (4 at 3.25 and 2 at 3.27 Å).", "DFT ends in this structure both from the starting structure and from a learned potential's guess.", "Formation energy: −1.085 eV per atom, from fcc Ce (space group Fm-3m), fcc Rh (space group Fm-3m) and grey As (space group R-3m).", "Magnetism: antiferromagnetic, with no net moment. Spins are parallel out to 4.28 Å, and opposed in all of the Ce–Ce pairs at 4.50 Å and in none at 5.88 Å. The spins form alternating (010) layers, 4.0 Å apart. The moments within atomic spheres, whose radii are about 0.4 of each atom's shortest bond and so grow with it, are Ce ±0.65, Rh ±0.07 μB.", "This is the lowest state found from 17 collinear starts. On one structure close to the final one, rougher runs with fewer k-points give the states these energies in meV per Ce, by the share of Ce–Ce pairs that are opposed: this order (none at 4.03 Å, none at 4.28 Å and all at 4.50 Å), −8.9; none at 4.03 Å, all at 4.28 Å and half at 4.50 Å, −2.2; all at 4.03 Å, none at 4.28 Å and all at 4.50 Å, −2.1; all at 4.03 Å, none at 4.28 Å and none at 4.50 Å, −2.1; parallel, 0. With each relaxed and with the full k-points, this state lies 7.8 meV per Ce below parallel spins. The list leaves out further states, from −1.1 up.", "Band gap (vdW-DF2): none, so it is a metal. The density of states at the Fermi level, averaged over about 0.1 eV, is 1.38 per eV per atom."]}, "run_times": {"this_calculation": ["VASP, vdW-DF2 single point, 30 runs (12 atoms): from 2.7 min (90 k-points, light settings) to 4.7 h (192 k-points, spin-polarised) on 16 vCPUs, summing to 9.4 h.", "VASP, vdW-DF2 single point, 10 runs (24 atoms, spin-polarised, light settings): from 10 min (54 k-points) to 27 min (64 k-points) on 32 vCPUs, summing to 3.1 h.", "The learned potential PET-OMat, finite-difference Hessian to precondition DFT's relaxation, 16 runs: from 9 s to 15 s (both of those: 12 atoms) on 4 vCPUs, summing to 3.3 min.", "VASP, vdW-DF2 relaxation, 12 runs (12 atoms): from 5.5 min (45 k-points, 3 steps) to 1.8 h (192 k-points, spin-polarised, 10 steps) on 16 vCPUs, summing to 6.3 h.", "VASP, vdW-DF2 relaxation, 4 runs (24 atoms, spin-polarised): from 61 min (36 k-points, 4 steps) to 1.7 h (96 k-points, 3 steps) on 32 vCPUs, summing to 5.4 h.", "VASP, vdW-DF2 relaxation, unfinished (12 atoms, 72 k-points, spin-polarised): 6.0 h on 16 vCPUs (AMD EPYC).", "VASP, vdW-DF2 single point with band energies (12 atoms, 192 k-points, bands at 111 k-points, spin-polarised): 21 min on 16 vCPUs (AMD EPYC).", "Together these used 626 vCPU-hours."]}}